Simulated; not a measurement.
{"formula": "SrAg2TiS4", "space_group": "I222", "property": "piezoelectric response", "method": {"name": "r²SCAN, from the Berry phases and stresses of strained cells, the Born charges and the vibrations at Γ, at 0 K", "program": "dft", "known_error": "In our tests of r²SCAN on three crystals like wurtzite, d₃₃ was 2 to 20% from the measured one, and a soft crystal's coefficients, or those whose electrons' and atoms' parts largely cancel, can be much further off."}, "notes": ["The coefficients are the independent ones of one domain, in Voigt's notation, with x along a and y in the plane of a and b. e is for a held strain, and d for a free crystal. Both change sign in the inverted crystal.", "The remaining notes are on the crystal's structure and ground state.", "r²SCAN puts Cu's and Ag's filled d levels too high, so such a compound's gap is typically 0.6 to 1.1 eV too narrow, and can close."], "caution": "Some of these results are doubtful; see the notes after them.", "structure": {"cell": {"a": 6.631, "b": 7.078, "c": 7.799}, "sites": [["Ag", "4i", 0, 0, 0.3118], ["Sr", "2b", 0.5, 0, 0], ["Ti", "2d", 0, 0.5, 0], ["S", "8k", 0.1899, 0.3065, 0.1687]], "relaxed_in": "r²SCAN", "starting_structure": "a calculated one from the Alexandria database"}, "values": {"largest_longitudinal_e_C_per_m2": 0.21, "largest_longitudinal_d_pC_per_N": 8.6, "largest_shear_d_pC_per_N": 19.4, "size_of_hydrostatic_d_pC_per_N": 0.0, "largest_longitudinal_g_mV_m_per_N": 56.6, "largest_thickness_coupling_k2_percent": 0.5, "largest_shear_thickness_coupling_k2_percent": 2.8, "largest_clamped_film_e31f_C_per_m2": 0.29, "largest_harvesting_figure_GPa": 0.59, "e_C_per_m2": {"e14": 0.25, "e25": 0.2, "e36": 0.11}, "d_pC_per_N": {"d14": 18.3, "d25": 19.4, "d36": 7.2}, "elastic_constants_GPa": {"C11": 85.5, "C12": 40.7, "C13": 37.9, "C22": 56.8, "C23": 33.7, "C33": 61.7, "C44": 13.4, "C55": 10.2, "C66": 15.9}}, "ground_state": {"method": "r²SCAN", "program": "dft", "energy_above_hull_meV_per_atom": 17, "magnetic_order": "none"}, "notes_on_the_results": {"notes": ["The longitudinal e is largest in size along (x, y, z) = (0.58, 0.58, 0.58), at +0.21 C/m². Of that, +0.64 comes from the electrons with the atoms held, and −0.43 from the atoms' shifts.", "A plate's most nearly longitudinal thickness vibration has a coupling k² of up to 0.5%, with the plate's normal along (x, y, z) = (0.54, 0.58, 0.61). Along it, the static permittivity with the cell held is 17.0, and the stiffness against stretching is 64 GPa. A shear thickness vibration's k² is up to 2.8%, with the normal along (x, y, z) = (0.75, 0.67, 0.00). Its motion is along (x, y, z) = (0.00, 0.00, 1.00), with an e of 0.22 C/m² in size and a stiffness at zero field of 11.6 GPa. The static permittivity along that normal is 16.3.", "In a film that its substrate holds in the plane, the transverse coefficient e₃₁,f, which is the charge on its faces for a stretch in the plane, is up to 0.29 C/m² in size, with the film's normal along (x, y, z) = (0.78, 0.44, 0.44). With that normal, e₃₁,f is −0.29 C/m² for a stretch along (x, y, z) = (−0.09, −0.62, 0.78), against −0.07 for one across that. Of the −0.29, −0.70 comes from the electrons with the atoms held, and +0.41 from the atoms' shifts, to which the vibration at 398 cm⁻¹ (56% S and 44% Ti, by kinetic energy) gives +0.34. The harvesting figure e₃₁,f²/ε is up to 0.59 GPa, with the normal along (x, y, z) = (0.81, 0.41, 0.41), where the film's relative permittivity is 16.2.", "In size, the largest longitudinal d is 8.6 pC/N, along (x, y, z) = (0.58, 0.58, 0.58). The largest voltage coefficient g of a plate with electrodes on its faces, which is d over the free crystal's permittivity, both along its normal, is 56.6 mV m/N, along (x, y, z) = (0.58, 0.58, 0.57). The largest shear coefficient of any cut is 19.4 pC/N in size, with the field along b, and the shear in the plane normal to the field. The crystal isn't polar, so an equal pressure on all sides gives no polarisation.", "The electrons' and the atoms' parts largely cancel, so e and the figures that follow from it are rough."]}, "run_times": {"this_property": ["r²SCAN DFPT Γ-point phonons, permittivity and Born charges with their ground state (8 atoms, 6×6×6 k-mesh, further k-points of its own for the field's response): 77 s on 16 vCPUs (AMD EPYC).", "r²SCAN single point with Berry-phase polarisation (8 atoms, 8×8×8 k-mesh): 46 s on 4 vCPUs (Intel Xeon).", "r²SCAN single point with Berry-phase polarisation, 6 runs (8 atoms, 8×8×8 k-mesh): 12 to 20 s each on 16 vCPUs (AMD EPYC), summing to 93 s.", "Together these used 48 vCPU-minutes."]}}